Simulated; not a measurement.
{"formula": "Au2B2Se3S", "space_group": "C2", "property": "dielectric response", "method": {"name": "r²SCAN perturbation theory, at 0 K", "program": "dft", "known_error": "In our tests against measurements, in r²SCAN, electronic permittivities over 5, in transition metals' compounds, were typically 16% too high (12 crystals)."}, "notes": ["In our tests on crystals that have gaps under 1.5 eV and no Pb or Bi, the electronic permittivity was up to 40% off.", "The indices and the reflectance, at normal incidence, hold well below the gap and above the vibrations, and the polarisability is by Clausius and Mossotti's relation. A single permittivity is a mean over directions, and the single index and the reflectance follow from the mean electronic permittivity. The principal indices are listed lowest first, and the birefringence is their spread.", "Tensors have x along a and y in the plane of a and b, and a Born tensor is that of the atom at its site's listed position, with a row for each direction of the field. An element's sites are numbered in the structure's order.", "The listed frequencies are harmonic, at Γ and transverse, with each degenerate set given once, and a negative one is imaginary. Stability away from Γ wasn't calculated.", "The values leave out spin–orbit coupling.", "The remaining notes are on the crystal's structure and ground state.", "The gap in r²SCAN is typically 20 to 30% too narrow, by our tests."], "caution": "Some of these results are doubtful; see the notes after them.", "structure": {"cell": {"a": 10.797, "b": 5.687, "c": 5.507, "beta": 120.98}, "sites": [["Au", "4c", 0.1133, 0, 0.7947], ["B", "4c", 0.1219, 0.5025, 0.3771], ["Se", "2a", 0, 0.69, 0], ["Se", "4c", 0.2313, 0.2325, 0.3024], ["S", "2b", 0, 0.3539, 0.5]], "relaxed_in": "r²SCAN", "starting_structure": "a guess, made by putting other elements into a structure that a learned potential had relaxed, and scaling its cell"}, "values": {"static_permittivity": null, "electronic_permittivity": 10.4, "ionic_permittivity": null, "refractive_index": 3.22, "principal_refractive_indices": [3.074, 3.279, 3.303], "birefringence": 0.23, "reflectance_below_the_gap": 0.277, "electronic_polarisability_Å3_per_formula_unit": 26.2, "static_permittivity_tensor": null, "electronic_permittivity_tensor": [[9.92, 0, -0.63], [0, 10.9, 0], [-0.63, 0, 10.3]], "born_charges_e": [{"site": "Au", "mean": 1.26, "tensor": [[1.1, 0.18, -0.24], [0.04, 1.3, 0.02], [-0.28, -0.1, 1.36]]}, {"site": "B", "mean": 1.82, "tensor": [[1.99, -0.09, -0.26], [0.33, 1.8, -0.02], [0, -0.15, 1.67]]}, {"site": "Se1", "mean": -1.58, "tensor": [[-0.88, 0, 0.44], [0, -1.64, 0], [-0.24, 0, -2.21]]}, {"site": "Se2", "mean": -1.39, "tensor": [[-1.34, 0.44, -0.06], [0.65, -1.61, 0.12], [0.1, 0.13, -1.21]]}, {"site": "S", "mean": -1.81, "tensor": [[-2.63, 0, 0.67], [0, -1.36, 0], [0.61, 0, -1.44]]}], "infrared_active_frequencies_cm-1": [-24, 39, 45, 71, 94, 99, 169, 173, 203, 203, 208, 214, 235, 301, 321, 468, 480, 500, 531, 560, 589], "permittivity_that_each_adds": null, "other_optical_frequencies_cm-1": [], "highest_polar_longitudinal_frequency_cm-1": 606}, "ground_state": {"method": "r²SCAN", "program": "dft", "energy_above_hull_meV_per_atom": 235, "magnetic_order": "none"}, "notes_on_the_results": {"notes": ["The least direct gap is only 1.29 eV in r²SCAN, whose gaps are usually too narrow, so the electronic permittivity and the figures that grow with it may be too large. In our tests r²SCAN's ε∞ was 7% above measurement in GaAs, but 29% in Cu₂O, whose band edge has d states.", "The static permittivity is too unsure to count as a result. A vibration at Γ is imaginary, at 24i cm⁻¹, so in r²SCAN the crystal would distort, unless zero-point motion or heat holds it. The ions' response holds only at a minimum. Moving the atoms along the vibration at 24i cm⁻¹ would lower the space group to P1. From the electrons and the real vibrations alone, the static permittivity would be 13.4 along b, and from 12.4 to 15.1 in the plane of a and c, with a mean of 13.6. That leaves out a polar vibration that came out imaginary or at zero, so a real crystal's value may be far higher for a field along that vibration's dipole.", "The lowest optical vibration's kinetic energy is 69% Au and 28% Se, and the highest one's 89% B.", "By site, the lowest vibration's kinetic energy is 69% Au and 19% Se2.", "The remaining notes are on the crystal's structure and ground state.", "The crystal's relaxation moved far from the starting structure."]}, "run_times": {"this_property": ["r²SCAN DFPT Γ-point phonons, permittivity and Born charges with their ground state (8 atoms, 144 k-points, further k-points of its own for the field's response): 54 s on 16 vCPUs (AMD EPYC).", "r²SCAN DFPT Γ-point phonons with their ground state (8 atoms, 600 k-points): 53 s on 16 vCPUs (AMD EPYC).", "Together these used 29 vCPU-minutes."]}}